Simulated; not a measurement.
{"formula": "Ca3Mn2N4", "space_group": "Pnna", "property": "effective masses", "method": {"name": "r²SCAN without spin–orbit coupling or phonons, as the bare bands' conductivity masses, averaged over each edge's carriers at 300 K", "program": "The DFT code and BoltzTraP2 26.3.1"}, "notes": ["A carrier's mass is the harmonic mean over directions.", "The distance to the next band is the least at one k-point, among the states within 0.1 eV of the edge.", "The masses are averaged over magnetic domains.", "The moments are held in their order, which a real crystal may have lost at 300 K. Another order, even of nearly the same energy, can halve or double a heavy mass.", "The remaining notes are on the crystal's structure and ground state.", "r²SCAN can choose the wrong magnetic order, or give one to a crystal that really has none."], "caution": "Some of these results are doubtful; see the notes after them.", "values": {"electron_mass_mₑ": 11, "electron_masses_by_direction_mₑ": {"along b": 8.5, "along c": 11, "along a": 16}, "electron_density_of_states_mass_mₑ": 12, "effective_density_of_conduction_states_at_300_K_per_cm3": 1e+21, "distance_to_the_next_conduction_band_of_its_spin_eV": 0.0, "hole_mass_mₑ": 1.6, "hole_masses_by_direction_mₑ": {"along b": 1.2, "along c": 1.5, "along a": 2.3}, "hole_density_of_states_mass_mₑ": 1.5, "effective_density_of_valence_states_at_300_K_per_cm3": 4.7e+19, "distance_to_the_next_valence_band_of_its_spin_eV": 0.13}, "structure": {"cell": {"a": 5.605, "b": 9.701, "c": 9.024}, "sites": [["Ca", "4c", 0.25, 0, 0.0992], ["Ca", "8e", 0.1107, 0.1562, 0.4152], ["Mn", "4c", 0.25, 0, 0.7667], ["Mn", "4d", 0.6363, 0.25, 0.25], ["N", "8e", 0.0018, 0.0816, 0.6627], ["N", "8e", 0.1254, 0.64, 0.6229]], "relaxed_in": "r²SCAN", "starting_structure": "a calculated one from the Materials Project"}, "ground_state": {"method": "r²SCAN", "program": "dft", "energy_above_hull_meV_per_atom": 19, "magnetic_order": "antiferromagnetic"}, "notes_on_the_results": {"notes": ["The gap of these bands, 0.43 eV, is well under HSE06's, 1.33, but HSE06 can overstate the gaps of such compounds, so either may be the nearer.", "The real crystal may be a metal, without these band edges.", "The magnetic cell is twice as large as the crystal's primitive cell. That folds the bands, so the next band can be the same one, brought from another wavevector.", "The remaining notes are on the crystal's structure and ground state.", "Without a U, the gap in r²SCAN of a compound with moments on an open d shell can be several times too narrow."], "on_the_method": {"known_error": "We have no test on magnets or on bands as narrow as its electrons', whose masses depend strongly on the functional, and whose real carriers often hop as small polarons."}}, "run_times": {"this_property": ["r²SCAN single point with band energies, 9 runs (72 atoms, 90 k-points, spin-polarised): from 2.0 min (bands at 1 k-point) to 9.1 min (bands at 160 k-points) on 16 vCPUs (AMD EPYC), summing to 56 min.", "BoltzTraP2, band interpolation and Boltzmann transport (72 atoms, 32 bands, 427 irreducible k-points): 7 s on 4 vCPUs (AMD EPYC).", "Together these used 15 vCPU-hours."]}}